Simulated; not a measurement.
{"formula": "Mg2Pt5Ga", "space_group": "Pbam", "property": "Bader charges", "method": {"name": "r²SCAN, with Bader's analysis of the density", "program": "our DFT code", "known_error": "In our tests on over 100 crystals, our DFT code's and VASP's mean charges of an element differed by 0.01 e in the median, and by about 0.3 e at most, in perchlorates, where our DFT code's match a calculation with all the electrons."}, "notes": ["Sites are numbered by element in the order of the structure's list, and are given only where an element's atoms differ by 0.05 e or more.", "A Bader charge is not an oxidation state: in a salt it's usually smaller, and in an alloy it also counts how the atoms share the space.", "Our own script averages the atoms' charges, and gives any maximum of the density on a bond between two like atoms of a non-metal or metalloid to those atoms.", "Electrons between the atoms, as in an electride, count as an atom's unless the density has a maximum there.", "The values leave out spin–orbit coupling."], "values": {"mean_charges_e": {"Mg": 1.65, "Pt": -0.81, "Ga": 0.75}, "charges_of_unlike_sites_e": {"Pt1": -0.81, "Pt2": -0.85, "Pt3": -0.77}, "mean_basin_volumes_Å3": {"Mg": 4.9, "Pt": 19.8, "Ga": 11.1}}, "structure": {"cell": {"a": 5.5, "b": 10.846, "c": 4.025}, "sites": [["Mg", "4g", 0.1959, 0.1385, 0], ["Pt", "2b", 0, 0, 0.5], ["Pt", "4g", 0.2043, 0.3908, 0], ["Pt", "4h", 0.0482, 0.7427, 0.5], ["Ga", "2d", 0, 0.5, 0.5]], "relaxed_in": "r²SCAN", "starting_structure": "a calculated one from the Alexandria database"}, "ground_state": {"method": "r²SCAN", "program": "our DFT code", "energy_above_hull_meV_per_atom": 0, "magnetic_order": "none"}, "run_times": {"this_property": ["Our DFT code, r²SCAN single point with Bader charges (16 atoms, 378 k-points): 29 s on 16 vCPUs (Intel Xeon)."]}}